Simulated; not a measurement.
{"formula": "Y2PdN2", "space_group": "I4/mmm", "property": "orbital make-up of the electronic states", "method": {"name": "r²SCAN, with Löwdin's projections of the states", "program": "our DFT code", "known_error": "In our tests on 61 crystals, our DFT code and VASP agreed within 0.05 eV on a centre and 1 point on a share nine times in ten, but another choice of orbitals often changes a share by 10 to 60% of itself, and typically moves a centre by 0.1 eV, or by 0.3 for an early metal's d and 0.7 for a metal's p."}, "notes": ["Our DFT code projects the states on free atoms' orbitals, made orthogonal by Löwdin's method, and our own script averages over energy, so counts and shares are approximate.", "A shell's centre is the mean energy of the middle 80% of its filled states, over all its element's atoms, and its marks are the means around their 10% and 90% points. Its count includes its share of the bonds, so a formally empty shell has one too.", "What a shell has below the lowest energy that is counted, as in the 2s bands of N, O and F, is left out, so its count can be short.", "Energies are from the Fermi level, and states are counted down to −12 eV. A shell may have gaps between its marks, so its centre is a mean and needn't be a level. Weight in a distant band can pull a mark far out, and the centre too.", "Densities of states are of both spins, and are converged to about 5%, except beside narrow peaks and in dips. Those at the Fermi level are averaged over about 0.1 eV, so beside a steep edge they take in its tail.", "The rest of the states lies in shells that aren't named, such as most elements' outer s, or in no orbital, as between the atoms. Most metals' empty p shells aren't projected on, so their neighbours' counts and shares take in part of that weight.", "The d shell of Y is wide enough to take in part of the neighbours' states, so its weight in the filled states and at the Fermi level can be too high."], "caution": "The crystal's structure or ground state is in some doubt; see the notes after the results.", "values": {"filled_shells": {"Y 4d": {"electrons_per_atom": 1.5, "centre_eV": -2.97, "lower_mark_eV": -4.8, "upper_mark_eV": -1.3}, "Pd 4d": {"electrons_per_atom": 9.1, "centre_eV": -3.02, "lower_mark_eV": -4.6, "upper_mark_eV": -1.3}, "N 2p": {"electrons_per_atom": 4.2, "centre_eV": -3.02, "lower_mark_eV": -4.8, "upper_mark_eV": -1.2}}, "states_at_the_fermi_level_per_eV_per_atom": 0.011, "mean_states_per_eV_per_atom_in_ranges_from_the_fermi_level": {"−1.5 to 0 eV": 0.43, "−0.3 to 0 eV": 0.024, "0 to 0.3 eV": 0.035, "0 to 1.5 eV": 0.19}, "shares_at_the_fermi_level_percent": {"Pd 4d": 34, "Y 4d": 31, "N 2p": 21, "the rest": 14}, "states_at_the_fermi_level_per_eV_per_atom_of_its_element": {"Y 4d": 0.009, "Pd 4d": 0.019, "N 2p": 0.006}}, "structure": {"cell": {"a": 3.432, "c": 12.804}, "sites": [["Y", "4e", 0, 0, 0.3445], ["Pd", "2a", 0, 0, 0], ["N", "4e", 0, 0, 0.1649]], "relaxed_in": "r²SCAN", "starting_structure": "a calculated one from the Alexandria database"}, "ground_state": {"method": "r²SCAN", "program": "our DFT code", "energy_above_hull_meV_per_atom": 8, "magnetic_order": "none"}, "notes_on_the_results": {"notes": ["Within 1.5 eV of the Fermi level the density of states, per eV and atom and averaged over about 0.1 eV, is highest (1.09) at −1.30 eV. Within 1.5 eV of the Fermi level it is lowest (0.007) at +0.05 eV.", "The remaining notes are on the crystal's structure and ground state.", "The ground state's bands, in r²SCAN, touch or overlap only slightly, and that functional can close a real gap."]}, "run_times": {"this_property": ["Our DFT code, r²SCAN single point with density of states (5 atoms, 9×9×9 k-mesh, 20×20×20 k-mesh for the density of states): 9 s on 16 vCPUs (AMD EPYC)."]}}